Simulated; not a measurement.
{"material": "amorphous SiO₂/largely crystalline HfO₂ with an oxide layer of 50% In and 50% Li", "family": "dipole layers between amorphous silica and largely crystalline hafnia", "design": {"dopant": "Li", "codopant": "In", "share": 50}, "added_cations_1e14_per_cm2": {"In": 3.63, "Li": 3.63}, "method": "Learned potentials made this structure. NEP89 quenched the two films, and PET-MAD relaxed them, and then, with every mass set to 25 u, melted the middle of the stack at 5000 K, held it at 3200 K for 4.5 ps, cooled it to 1400 K in 9 ps and then to 100 K, and relaxed it. r²SCAN at 500 eV (PAW, Γ point, dipole correction) then relaxed it for up to 12 steps, towards 0.12 eV/Å. Atoms tagged 0 stayed where the potentials put them, and those tagged 2 moved as one body. The undoped stacks' and crystalline oxides' values were calculated beforehand in the DFT code, with the same PAW files. A threshold shift is the vacuum step of a blank, which is the same stack with a layer of HfO₂, less this stack's.", "check_against_measurements": "This method missed its check: for six elements, differences between mean shifts were 0.32 V off, where 0.25 was allowed and predicting no change gives 0.44. That supports a large change's direction, and not its size. The other quantities are unchecked. No measured shift was compared for In. No measured shift was compared for Li.", "limits": "There is no silicon channel, gate metal or fixed charge, and the layer was put at the interface by hand. The potentials have no explicit long-range electrostatics. PET-MAD's energies favour large dipoles more than r²SCAN's do, so it probably exaggerates differences between layers. The slab's free faces can set its gap. The melt's height is fixed by an assumed volume for each oxide, which the added thickness mostly repeats.", "note": "This is one small glass. Its step scatters from glass to glass by 0.6 to 1.2 V, depending on the layer, so only the mean of many is a prediction. A state's shares are as the DFT code divides it among the atoms, and another division would give other shares.", "zero_of_the_shifts": "The blank only adds HfO₂ to HfO₂, which should shift nothing, yet its vacuum step lies 0.26 ± 0.05 V from that of the stack with no layer, for an unknown cause. So the zero of these shifts is unsure by about that much, and those from the blank were mostly more negative than the measured ones.", "threshold_shift_of_all_cells_V": {"mean": -0.662, "standard_error": 0.074, "cells": 127, "mean_from_the_stack_with_no_layer": -0.394}, "r2SCAN": {"vacuum_step_hafnia_less_silica_eV": -1.049, "slab_gap_eV": 3.729, "highest_filled_state_shares": {"Si": 0.0, "O": 0.95, "Hf": 0.04, "Li": 0.0, "In": 0.0}, "lowest_empty_state_shares": {"Si": 0.04, "O": 0.55, "Hf": 0.08, "Li": 0.03, "In": 0.3}, "threshold_shift_V": -0.926, "largest_force_left_eV_per_angstrom": 0.175, "dopants": {"In": {"effective_coordination_number": 4.78, "oxygen_bond_angstrom": 2.113, "share_of_its_oxygens_on_Si": 0.67, "share_of_its_oxygens_on_Hf": 0.56}, "Li": {"effective_coordination_number": 3.17, "oxygen_bond_angstrom": 1.969, "share_of_its_oxygens_on_Si": 0.54, "share_of_its_oxygens_on_Hf": 0.62}}, "Si_O_Si_bridges": 40, "oxygens_on_one_Si": 17, "O_O_bonds": 0}, "structure_from_the_learned_potentials": {"cell_angstrom": [10.5, 10.5, 28.0], "elements": "Si Si O O O Si O Si Si O O Si O O Si O O O O O O Si O O Si Si Si Si O O O Si O O O O Si O Si O O O O O Si O O O Si O O Si O Si O O Si O O O Si O Si O O O O O Si O Si O O O O Hf O Hf O Hf O O Hf O Hf Hf O O Hf O O O Hf O Hf O Hf O O O Hf O Hf O Hf Hf O Hf O O O O O O O O O O O O Hf O O O O Hf Hf O O Hf O O O Hf Hf Hf O Hf O O Hf O O O O Li O O Li O O In In In In O Li O Li O", "tags": "0110110001000111101101101011110110011101111111001001001110100000110001002121111122221222211212122111112211122121112121212212121212222122211122111111111111111111", "positions_angstrom": [[5.265, 9.789, 6.194], [7.646, 5.678, 9.257], [1.862, 7.182, 12.65], [4.364, 3.748, 6.599], [8.658, 5.067, 10.379], [1.311, 5.645, 12.698], [2.082, 4.79, 7.249], [4.171, 7.804, 8.207], [0.012, 1.104, 6.921], [4.651, 10.389, 11.444], [4.382, 6.175, 7.927], [0.307, 8.926, 5.929], [2.952, 1.602, 7.404], [8.195, 1.89, 18.523], [9.075, 9.726, 12.596], [10.45, 1.506, 17.065], [5.337, 8.101, 12.401], [5.263, 8.869, 7.571], [9.959, 2.79, 10.819], [8.877, 0.447, 11.547], [6.665, 4.502, 8.72], [5.145, 8.877, 10.979], [1.813, 2.939, 9.143], [0.81, 10.486, 6.032], [8.552, 2.06, 11.316], [8.231, 9.89, 6.166], [1.502, 8.705, 13.105], [7.708, 8.171, 10.618], [2.468, 4.576, 13.073], [2.854, 1.864, 12.121], [0.596, 0.721, 8.419], [7.501, 10.356, 15.165], [0.182, 5.65, 13.876], [3.448, 6.298, 5.558], [4.139, 8.991, 5.268], [8.113, 8.39, 12.215], [3.115, 0.435, 11.446], [7.426, 2.287, 10.155], [2.056, 1.378, 8.737], [2.402, 9.754, 12.272], [9.104, 8.279, 9.791], [8.69, 10.155, 14.081], [6.94, 6.788, 10.245], [5.174, 3.401, 14.242], [10.096, 4.346, 10.333], [5.284, 3.736, 10.871], [1.498, 8.148, 5.138], [10.365, 4.466, 8.726], [0.173, 2.672, 15.995], [6.758, 9.815, 5.508], [2.825, 8.132, 7.349], [6.164, 3.208, 9.647], [8.307, 6.558, 8.019], [2.994, 7.885, 5.741], [4.212, 8.149, 9.819], [2.703, 0.479, 9.882], [2.385, 3.223, 17.836], [8.932, 0.849, 6.558], [0.018, 9.073, 12.595], [9.318, 9.075, 5.24], [3.603, 5.219, 6.819], [0.397, 2.699, 6.81], [4.455, 2.186, 7.205], [5.073, 0.924, 6.368], [4.084, 0.695, 14.487], [0.643, 5.149, 11.28], [5.297, 2.321, 8.604], [10.45, 8.149, 7.348], [1.056, 3.74, 7.919], [6.588, 9.276, 10.312], [9.045, 8.014, 8.177], [8.076, 9.159, 7.599], [1.978, 5.689, 22.802], [5.353, 9.8, 19.276], [8.974, 5.689, 22.799], [3.648, 5.813, 18.694], [0.31, 9.454, 17.216], [7.072, 6.559, 18.916], [3.629, 4.265, 17.411], [7.104, 0.254, 18.517], [8.967, 2.879, 22.858], [1.973, 0.438, 22.808], [0.225, 1.73, 22.436], [0.229, 0.477, 20.852], [7.064, 3.47, 18.32], [8.981, 9.568, 21.339], [8.979, 0.44, 22.81], [0.224, 3.203, 21.05], [3.726, 6.979, 22.434], [6.484, 3.312, 16.43], [7.635, 5.446, 14.362], [5.476, 8.129, 22.861], [5.051, 1.893, 15.745], [5.472, 0.438, 22.795], [9.069, 8.401, 17.244], [7.234, 0.471, 20.852], [1.977, 4.316, 21.331], [1.845, 6.942, 19.043], [5.575, 0.221, 16.978], [0.963, 1.978, 14.741], [3.95, 0.656, 18.612], [5.546, 1.956, 18.77], [8.972, 4.314, 21.332], [7.212, 5.725, 20.852], [1.903, 8.286, 17.597], [5.16, 8.395, 16.84], [8.643, 7.609, 15.43], [5.469, 4.318, 21.335], [1.978, 2.881, 22.859], [9.026, 9.882, 19.126], [1.976, 8.131, 22.86], [0.093, 6.64, 16.925], [3.38, 9.609, 17.067], [9.012, 4.43, 19.221], [7.231, 8.449, 21.049], [8.189, 10.267, 16.625], [5.471, 5.686, 22.813], [9.395, 3.608, 15.563], [3.714, 0.469, 20.847], [9.103, 7.16, 18.941], [5.477, 9.56, 21.331], [5.469, 2.879, 22.859], [7.071, 8.366, 17.78], [3.727, 8.445, 21.042], [1.943, 9.774, 19.157], [3.721, 1.729, 22.428], [0.063, 5.671, 18.779], [3.723, 3.193, 21.034], [5.649, 4.755, 19.228], [7.225, 6.978, 22.436], [0.229, 8.449, 21.039], [0.231, 5.726, 20.847], [7.219, 3.199, 21.04], [0.277, 0.476, 18.703], [0.229, 6.982, 22.43], [1.978, 9.567, 21.333], [3.73, 5.722, 20.85], [9.427, 5.756, 15.341], [3.316, 7.011, 16.931], [2.083, 1.892, 18.844], [7.222, 1.732, 22.43], [8.981, 8.129, 22.862], [3.245, 1.896, 16.813], [5.399, 6.876, 15.501], [1.132, 3.721, 16.842], [3.752, 5.763, 15.591], [5.146, 7.19, 18.576], [1.725, 8.984, 14.691], [4.955, 9.846, 13.516], [8.184, 2.765, 12.673], [7.549, 5.464, 17.381], [6.727, 7.377, 13.928], [4.144, 3.451, 12.484], [7.409, 3.314, 14.404], [2.256, 0.395, 15.327], [1.901, 4.409, 19.134], [6.357, 5.3, 15.98], [6.843, 1.276, 14.808], [1.381, 2.694, 13.025], [6.329, 9.22, 14.94]]}, "structure_after_r2SCAN": {"cell_angstrom": [10.5, 10.5, 28.0], "elements": "Si Si O O O Si O Si Si O O Si O O Si O O O O O O Si O O Si Si Si Si O O O Si O O O O Si O Si O O O O O Si O O O Si O O Si O Si O O Si O O O Si O Si O O O O O Si O Si O O O O Hf O Hf O Hf O O Hf O Hf Hf O O Hf O O O Hf O Hf O Hf O O O Hf O Hf O Hf Hf O Hf O O O O O O O O O O O O Hf O O O O Hf Hf O O Hf O O O Hf Hf Hf O Hf O O Hf O O O O Li O O Li O O In In In In O Li O Li O", "tags": "0110110001000111101101101011110110011101111111001001001110100000110001002121111122221222211212122111112211122121112121212212121212222122211122111111111111111111", "positions_angstrom": [[5.265, 9.789, 6.194], [7.623, 5.694, 9.246], [1.727, 7.377, 12.478], [4.364, 3.748, 6.599], [8.653, 5.121, 10.383], [1.259, 5.814, 12.612], [2.082, 4.79, 7.249], [4.171, 7.804, 8.207], [0.012, 1.104, 6.921], [4.469, 10.354, 11.534], [4.382, 6.175, 7.927], [0.307, 8.926, 5.929], [2.952, 1.602, 7.404], [7.989, 1.902, 18.247], [8.878, 9.786, 12.482], [10.224, 1.494, 16.512], [5.158, 7.94, 12.202], [5.263, 8.869, 7.571], [9.972, 2.832, 10.842], [8.873, 0.451, 11.35], [6.665, 4.502, 8.72], [4.986, 8.884, 10.935], [1.808, 2.936, 9.141], [0.81, 10.486, 6.032], [8.529, 2.057, 11.212], [8.231, 9.89, 6.166], [1.296, 8.829, 13.033], [7.555, 8.236, 10.515], [2.567, 5.012, 13.086], [2.677, 2.039, 11.855], [0.596, 0.721, 8.419], [7.137, 10.482, 14.895], [0.045, 5.794, 13.687], [3.448, 6.298, 5.558], [4.139, 8.991, 5.268], [7.908, 8.485, 12.103], [2.988, 0.531, 11.411], [7.463, 2.321, 10.028], [2.056, 1.378, 8.737], [2.042, 10.047, 12.268], [9.01, 8.322, 9.779], [8.389, 10.364, 13.873], [6.86, 6.816, 10.156], [4.923, 3.638, 14.189], [10.085, 4.391, 10.321], [5.304, 3.676, 10.922], [1.498, 8.148, 5.138], [10.365, 4.466, 8.726], [-0.118, 2.768, 15.547], [6.758, 9.815, 5.508], [2.825, 8.132, 7.349], [6.147, 3.22, 9.644], [8.307, 6.558, 8.019], [2.994, 7.885, 5.741], [4.053, 8.189, 9.777], [2.719, 0.43, 9.822], [1.965, 3.243, 17.556], [8.932, 0.849, 6.558], [-0.228, 9.06, 12.629], [9.318, 9.075, 5.24], [3.603, 5.219, 6.819], [0.397, 2.699, 6.81], [4.455, 2.186, 7.205], [5.073, 0.924, 6.368], [3.75, 1.062, 14.254], [0.704, 5.149, 11.217], [5.297, 2.321, 8.604], [10.45, 8.149, 7.348], [1.056, 3.74, 7.919], [6.403, 9.321, 10.221], [9.045, 8.014, 8.177], [8.076, 9.159, 7.599], [1.57, 5.77, 22.419], [4.962, 9.881, 18.917], [8.566, 5.77, 22.415], [3.251, 5.84, 18.242], [-0.105, 9.488, 16.913], [6.653, 6.61, 18.531], [3.343, 4.102, 17.207], [6.713, 0.337, 18.173], [8.559, 2.96, 22.475], [1.565, 0.519, 22.425], [-0.183, 1.811, 22.053], [-0.179, 0.558, 20.469], [6.833, 3.511, 18.053], [8.572, 9.649, 20.955], [8.571, 0.521, 22.426], [-0.184, 3.284, 20.666], [3.318, 7.06, 22.051], [6.362, 3.314, 16.16], [7.376, 5.486, 13.982], [5.068, 8.21, 22.478], [4.743, 2.07, 15.725], [5.063, 0.519, 22.411], [8.676, 8.458, 16.931], [6.826, 0.552, 20.468], [1.569, 4.397, 20.947], [1.457, 7.024, 18.626], [5.211, 0.22, 16.605], [0.644, 2.169, 14.231], [3.428, 0.572, 18.288], [5.258, 2.011, 18.239], [8.563, 4.395, 20.949], [6.804, 5.806, 20.469], [1.521, 8.295, 17.111], [4.838, 8.468, 16.473], [8.289, 7.689, 15.077], [5.061, 4.399, 20.951], [1.57, 2.962, 22.476], [8.614, 9.907, 18.778], [1.568, 8.212, 22.477], [-0.301, 6.736, 16.574], [3.076, 9.554, 16.818], [8.642, 4.488, 18.85], [6.822, 8.53, 20.666], [7.82, 10.379, 16.35], [5.063, 5.768, 22.429], [9.089, 3.71, 15.233], [3.306, 0.55, 20.464], [8.696, 7.215, 18.611], [5.069, 9.641, 20.948], [5.06, 2.96, 22.476], [6.679, 8.438, 17.443], [3.319, 8.526, 20.658], [1.56, 9.893, 18.762], [3.313, 1.81, 22.045], [-0.325, 5.789, 18.422], [3.315, 3.274, 20.65], [5.323, 4.816, 18.833], [6.817, 7.059, 22.053], [-0.179, 8.53, 20.656], [-0.178, 5.807, 20.464], [6.81, 3.28, 20.656], [-0.191, 0.579, 18.292], [-0.179, 7.063, 22.047], [1.57, 9.648, 20.949], [3.322, 5.803, 20.467], [9.106, 5.825, 15.003], [2.852, 6.898, 16.47], [1.567, 1.976, 18.571], [6.814, 1.813, 22.047], [8.573, 8.21, 22.478], [2.806, 1.823, 16.587], [5.077, 6.938, 15.184], [0.828, 3.766, 16.453], [3.409, 6.028, 14.792], [4.719, 7.238, 18.176], [1.531, 9.081, 14.624], [4.932, 10.417, 13.454], [8.14, 2.679, 12.59], [7.223, 5.57, 16.991], [6.494, 7.419, 13.713], [3.926, 3.572, 12.43], [7.091, 3.368, 14.118], [1.904, 0.633, 14.973], [1.484, 4.497, 18.749], [5.917, 5.276, 15.636], [6.382, 1.343, 14.482], [0.832, 2.47, 12.374], [6.027, 9.304, 14.631]]}, "run_times": ["melt and quench of 2 cells with the learned potential PET-MAD, 64 runs (160 atoms): 4,083 to 8,524 s each on 4 vCPUs (AMD EPYC).", "r²SCAN relaxation, 127 runs (160 atoms): 105 to 904 s each on 16 vCPUs (AMD EPYC, Intel Xeon).", "HSE06 single point, 4 runs (160 atoms): 442 to 1,433 s each on 16 vCPUs (AMD EPYC, Intel Xeon)."]}